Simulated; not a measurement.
{"fragment": "SiH2N(CH3)2", "formula": "SiC2H8N", "face": "tetragonal MoSi₂(112)", "about": "Part of a network of reactions for the thermal atomic layer deposition of MoSi2 on itself. The slab was cut from the crystal at rev-vdW-DF2's lattice (a = 3.215, c = 7.867 Å), and is 8.3 Å thick, with its lowest 57% of atoms held and Si outermost. In rev-vdW-DF2 it had the lowest surface energy of 19 endings of 9 low-index faces that aren't polar, each in its smallest cell, at chemical potentials midway between those of the film's equilibria with its two neighbouring solids. In rev-vdW-DF2's tests of this slab with Cl, CO and an adatom, a finer k-mesh than the energies' moved an energy of adsorption by up to 0.02 eV (1.8%), a wider cell (where the site was the same) by 0.03 eV (2.3%), and more held layers by 0.09 eV (7.4%), where the percentages are of those energies' mean size. Its outer atoms shift off their symmetric places, in patterns that lie within 0.02 eV a cell of one another. The film is taken to be this form of the crystal, though it may grow in another, or be amorphous.", "method": "Plane-wave PAW DFT. rev-vdW-DF2 made the structures and vibrations, from starts that learned potentials proposed, and r²SCAN+rVV10, optB88-vdW and RPBE are single points on those structures. optB88-vdW is close kin to rev-vdW-DF2, so their agreement shows little, and RPBE has no dispersion, so it binds large fragments too weakly. A star marks what is adsorbed. Each fragment is alone in its cell on a clean face, where a film that grows is crowded and rough. Energies are electronic, with no zero-point energy unless they say so. The slab is Mo24Si60, with its lowest 48 atoms held, in a cell of 1.24 nm² by 25 Å, with a dipole correction. Its k-mesh is 2×2 shifted for structures and 3×3 for energies, which are extrapolated from a Gaussian smearing of 0.2 eV. Each energy had a search for lower electronic states. rev-vdW-DF2's also tested for a magnet, and the other methods have spin only where it found one. Free molecules and solids were relaxed in rev-vdW-DF2 too, in cells and meshes of their own, and each method has one cutoff for them and the slab. Atoms count as bonded within 1.22 times the sum of their covalent radii plus 0.1 Å, and hollows of different stacking aren't told apart. Wavenumbers are with the slab held still, so by the reduced mass the stretch of a bond to one of its atoms is too low, by up to about half where that atom is much the lighter.", "search": "The learned potential PET-MAD relaxed 112 starts, which were made by docking it at random sites. It then tried 64 changes to the lowest. Another learned potential relaxed 144 more starts. DFT relaxed 4 of the proposed structures.", "known_errors": ["Against 9 binding energies of H, O and small molecules on Ru, Rh and Ir, derived from measurements, the mean absolute error was 0.33 eV (29% of the mean size) in rev-vdW-DF2, 0.49 (43%) in r²SCAN+rVV10, 0.33 (29%) in optB88-vdW and 0.29 (25%) in RPBE. In rev-vdW-DF2, all of them were too strong. RPBE's error is mostly that of NH₃ and two alkanes, which it binds too weakly or not at all. In rev-vdW-DF2, 7 differences between them of over 0.2 eV (0.61 on average) were 25% off, and 100% had the right sign. So rev-vdW-DF2 missed our pass mark (0.2 eV and 25%, with differences under 50% off and 85% right in sign). Trends between faces are barely tested. No measured case had a halogen, a precursor or a large ligand, or was on Mo or a compound.", "A random 75 early fragments were searched again, about three times as hard and from another seed. In rev-vdW-DF2 that found a state over 0.1 eV lower (3% of a mean formation energy) in 6 of them, by at most 0.8 eV. The larger ones among them had had about 50 to 65 starts on PET-MAD, where later ones have 112."], "first_starts_that_became_something_else_on_PET-MAD": {"SiHN(CH3)2* + H*": 4}, "formation_energy_eV": {"reaction": "2 CH4(g) + NH3(g) + SiH4(g) → SiH2N(CH3)2* + 3.5 H2(g)", "rev-vdW-DF2": -0.11, "r²SCAN+rVV10": -0.03, "optB88-vdW": -0.09, "RPBE": 1.45, "range": "1.56 eV, 371% of their mean size (0.08 eV without RPBE)", "signs": "differ, but only by RPBE's"}, "in_rev-vdW-DF2": {"bonded": "N to 1 Si; Si to 1 Mo and 2 Si", "bonds_to_the_slab_Å": {"N5–Si(s)": [1.92], "Si10–Mo(s)": [2.54], "Si10–Si(s)": [2.63, 2.86]}, "own_bonds_Å": {"C1–N5": 1.48, "N5–C6": 1.49, "N5–Si10": 1.93, "Si10–H11": 1.51, "Si10–H12": 1.5}, "bader_charge_e": -0.34, "bader_charges_e": {"C1": 0.3, "N5": -1.51, "C6": 0.28, "Si10": 1.75}, "work_function_eV": {"clean": 4.58, "with_it": 3.88}, "d_band_centre_of_the_bonded_atoms_when_clean_eV": -0.28, "largest_move_of_a_slab_atom_Å": 0.29, "poses_and_their_eV_above_it_on_the_structures_mesh": [["N to 1 Si; Si to 1 Mo and 2 Si", 0.0], ["N to 1 Si; Si to 2 Si", 0.4]], "structure_Å": "C1 0.00 0.00 2.74; H2 -0.83 0.60 2.33; H3 -0.31 -1.06 2.77; H4 0.23 0.35 3.76; N5 1.20 0.15 1.88; C6 2.34 -0.62 2.45; H7 2.58 -0.22 3.45; H8 3.22 -0.51 1.80; H9 2.08 -1.68 2.52; Si10 1.72 1.94 1.37; H11 2.76 2.24 2.41; H12 0.47 2.64 1.83; Si(s) 1.01 -0.19 0.00; Mo(s) 2.33 1.70 -1.08; Si(s) 1.54 4.09 -0.51"}, "run_times": ["a search for a fragment's poses with the learned potential PET-MAD (96 atoms): 482 s on 16 vCPUs (AMD EPYC).", "relaxations with a learned potential, and not DFT (96 atoms): 45 s on one shared H100.", "rev-vdW-DF2 relaxation of a slab, 5 runs (84 to 96 atoms): 23 to 116 s each on 16 vCPUs (AMD EPYC).", "rev-vdW-DF2 single point on a slab, with a search for lower electronic states, 3 runs (84 to 96 atoms): 16 to 390 s each on 16 vCPUs (AMD EPYC).", "r²SCAN+rVV10 single point on a slab, with a search for lower electronic states, 2 runs (84 to 96 atoms): 92 to 166 s each on 16 vCPUs (AMD EPYC).", "optB88-vdW single point on a slab, with a search for lower electronic states, 2 runs (84 to 96 atoms): 29 to 61 s each on 16 vCPUs (AMD EPYC).", "RPBE single point on a slab, with a search for lower electronic states, 2 runs (84 to 96 atoms): 41 to 50 s each on 16 vCPUs (AMD EPYC).", "rev-vdW-DF2 force constants of an adsorbate by finite differences in the DFT code, 2 runs (96 atoms): 613 to 784 s each on 16 vCPUs (AMD EPYC)."]}